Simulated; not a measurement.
{"material": "rutile TiO₂ with 1 Be for Ti and 1 interstitial Be in 8 formula units, in the lowest arrangement found, stress-free", "wanted": "its energy against competing phases", "series": ["rutile TiO₂ with 1 Be for Ti in 8 formula units, made neutral, in the lowest arrangement found, stress-free: what makes it neutral changes", "rutile TiO₂ with 1 M for Ti and 1 interstitial M in 8 formula units, in the lowest arrangement found, stress-free: M changes", "rutile TiO₂ with n times 1 Be for Ti and 1 interstitial Be, in the lowest arrangement found, stress-free: the share changes"], "method": "Plane-wave PAW DFT in VASP 6.6.1 (a patched build, r10), at 0 K and without spin, in a neutral periodic cell, Ti₇Be₂O₁₆. It has a cutoff of 600 eV, mostly the GW potentials, a correction for Pulay stress, and 16 k-points, moved a quarter of a step off Γ. The learned potential PET-MAD relaxed all 3 distinct arrangements of the added and missing atoms. It then searched for distortions from 40 shaken starts, and PBEsol relaxed its lowest minimum. Each functional relaxed the atoms and the lattice itself, and went on downhill wherever a vibration at Γ was unstable, alone or with a strain, whose stiffness was taken from the learned potential. So only distortions with this cell's period were tried. Each other phase has its own search and relaxations, in a cell and on a k-mesh of its own. HSE06's energies are for the r²SCAN+rVV10 structures, as PBEsol's on a fine k-mesh plus the hybrid's change from it on a coarse one.", "definitions": "A formula unit is that of the undoped host, TiO₂, with its share of any added or missing atoms. Energies have no zero-point or thermal part, and no surfaces. A cell's framework is the bonds of the cations on Ti's sites, up to 1.3 times each one's mean length. The cell counts as its phase while it keeps most of the ideal framework's bonds, gains few others, and keeps roughly its shape, so it may be tilted, distorted, or rebuilt around a dopant. Coordinations are Hoppe's effective ones.", "known_errors": ["Against measurements, where the first method is judged by marks that were set beforehand.", "The enthalpy from undoped rutile to anatase, brookite and α-PbO₂-type TiO₂, in r²SCAN+rVV10, PBEsol, the LDA and HSE06: 3 changes are off by 169%, 287%, 240% and 305% of their mean size (mark 50%); the sign is right in 0, 0, 0 and 0 of 3 (mark 100%). That misses.", "Every method here puts undoped anatase, brookite and α-PbO₂-type TiO₂ below rutile, though all three are measured to lie above it.", "In four cases, finer k-meshes moved these energies by up to 1.5 meV per formula unit (6% of that difference), and HSE06's by up to 4 meV (1% of that one).", "A doped cell is one arrangement, and not an average over them. So the arrangement, and the cell's shape, can decide the sign of a change, and of a trend with the share.", "The learned potential slightly favours polar forms. Of the first 135 cells that were searched again from another seed, two ended lower, by 1 and 4 meV per formula unit. "], "doubts": ["Some of these results are doubtful; see the notes after them."], "the anatase phase's energy over the rutile one's, in meV per formula unit": {"r²SCAN+rVV10": 156.3, "PBEsol": 109.7, "LDA": 138.3, "HSE06": 91.5, "methods_agree_on_the_sign": "yes"}, "changes": {"from": "rutile TiO₂, stress-free", "the anatase phase's energy over the rutile one's, in meV per formula unit": {"r²SCAN+rVV10": 160.6, "PBEsol": 172.5, "LDA": 172.9, "HSE06": 182.8, "methods_agree_on_the_sign": "yes"}}, "each_phase_in_r²SCAN+rVV10": {"rutile": {"space_group": "P1", "a_b_c_A": [4.581, 4.665, 2.916], "volume_per_formula_unit_A3": 31.15, "mean_bond_A_and_coordination": {"Ti": [1.948, 5.7], "Be": [1.632, 3.8]}, "framework's_bonds": {"ideal": 48, "lost": 3, "new": 1}, "largest_shift_from_an_ideal_site_A": 0.89, "HSE06_gap_eV": 3.85}, "anatase": {"space_group": "P1", "a_b_c_A": [3.799, 3.768, 9.493], "volume_per_formula_unit_A3": 33.97, "mean_bond_A_and_coordination": {"Ti": [1.943, 5.8], "Be": [1.552, 3.0]}, "framework's_bonds": {"ideal": 48, "lost": 3, "new": 0}, "largest_shift_from_an_ideal_site_A": 0.83, "HSE06_gap_eV": 3.5}}, "notes_on_the_results": {"doubts": ["The rutile cell is partly rebuilt, since its framework has 1 bond that the ideal phase lacks."]}, "run_times": ["a search with the learned potential PET-MAD, 2 runs (25 atoms): 114 to 125 s each on 16 vCPUs (AMD EPYC, Intel Xeon).", "PBEsol relaxation in VASP, 5 runs (25 atoms): 136 to 419 s each on 16 vCPUs (AMD EPYC).", "PBEsol forces on displaced atoms in VASP, 18 runs (25 atoms): 633 to 1,663 s each on 16 vCPUs (AMD EPYC, Intel Xeon).", "r²SCAN+rVV10 relaxation in VASP, 2 runs (25 atoms): 815 to 1,242 s each on 16 vCPUs (AMD EPYC).", "PBEsol permittivity and Born charges by perturbation theory in VASP, 3 runs (25 atoms): 724 to 971 s each on 16 vCPUs (AMD EPYC).", "r²SCAN+rVV10 forces on displaced atoms in VASP, 12 runs (25 atoms): 460 to 1,324 s each on 16 vCPUs (AMD EPYC, Intel Xeon).", "r²SCAN+rVV10 relaxation under constant forces in VASP, 7 runs (25 atoms): 1,062 to 2,321 s each on 16 vCPUs (AMD EPYC, Intel Xeon).", "r²SCAN+rVV10 levels on a fine mesh in VASP (25 atoms): 480 s on 16 vCPUs (AMD EPYC).", "PBEsol relaxation under constant forces in VASP, 3 runs (25 atoms): 337 to 1,203 s each on 16 vCPUs (AMD EPYC).", "PBEsol levels on a fine mesh in VASP, 3 runs (25 atoms): 168 to 210 s each on 16 vCPUs (AMD EPYC, Intel Xeon).", "LDA relaxation in VASP, 2 runs (25 atoms): 239 to 595 s each on 16 vCPUs (AMD EPYC).", "LDA forces on displaced atoms in VASP, 9 runs (25 atoms): 89 to 1,094 s each on 16 vCPUs (AMD EPYC, Intel Xeon).", "LDA permittivity and Born charges by perturbation theory in VASP (25 atoms): 776 s on 16 vCPUs (AMD EPYC).", "LDA relaxation under constant forces in VASP, 2 runs (25 atoms): 671 to 777 s each on 16 vCPUs (AMD EPYC).", "LDA levels on a fine mesh in VASP (25 atoms): 193 s on 16 vCPUs (AMD EPYC).", "HSE06 single point in VASP, 2 runs (25 atoms): 658 to 747 s each on 32 vCPUs (AMD EPYC).", "dielectric-dependent hybrid single point in VASP (25 atoms): 449 s on 32 vCPUs (AMD EPYC)."]}